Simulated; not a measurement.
{"material": "amorphous SiO₂/largely crystalline HfO₂ with an oxide layer of 75% Ge and 25% Ba", "family": "dipole layers between amorphous silica and largely crystalline hafnia", "design": {"dopant": "Ba", "codopant": "Ge", "share": 75}, "added_cations_1e14_per_cm2": {"Ba": 1.81, "Ge": 5.44}, "method": "Learned potentials made this structure. NEP89 quenched the two films, and PET-MAD relaxed them, and then, with every mass set to 25 u, melted the middle of the stack at 5000 K, held it at 3200 K for 4.5 ps, cooled it to 1400 K in 9 ps and then to 100 K, and relaxed it. r²SCAN at 500 eV (PAW, Γ point, dipole correction) then relaxed it for up to 12 steps, towards 0.12 eV/Å. Atoms tagged 0 stayed where the potentials put them, and those tagged 2 moved as one body. The undoped stacks' and crystalline oxides' values were calculated beforehand in the DFT code, with the same PAW files. A threshold shift is the vacuum step of a blank, which is the same stack with a layer of HfO₂, less this stack's.", "check_against_measurements": "This method missed its check: for six elements, differences between mean shifts were 0.32 V off, where 0.25 was allowed and predicting no change gives 0.44. That supports a large change's direction, and not its size. The other quantities are unchecked. No measured shift was compared for Ba. No measured shift was compared for Ge.", "limits": "There is no silicon channel, gate metal or fixed charge, and the layer was put at the interface by hand. The potentials have no explicit long-range electrostatics. PET-MAD's energies favour large dipoles more than r²SCAN's do, so it probably exaggerates differences between layers. The slab's free faces can set its gap. The melt's height is fixed by an assumed volume for each oxide, which the added thickness mostly repeats.", "note": "This is one small glass. Its step scatters from glass to glass by 0.6 to 1.2 V, depending on the layer, so only the mean of many is a prediction. A state's shares are as the DFT code divides it among the atoms, and another division would give other shares.", "zero_of_the_shifts": "The blank only adds HfO₂ to HfO₂, which should shift nothing, yet its vacuum step lies 0.26 ± 0.05 V from that of the stack with no layer, for an unknown cause. So the zero of these shifts is unsure by about that much, and those from the blank were mostly more negative than the measured ones.", "threshold_shift_of_all_cells_V": {"mean": -0.513, "standard_error": 0.077, "cells": 126, "mean_from_the_stack_with_no_layer": -0.243}, "r2SCAN": {"vacuum_step_hafnia_less_silica_eV": -0.544, "slab_gap_eV": 3.833, "highest_filled_state_shares": {"O": 0.95, "Si": 0.01, "Hf": 0.0, "Ge": 0.02, "Ba": 0.01}, "lowest_empty_state_shares": {"O": 0.6, "Si": 0.03, "Hf": 0.14, "Ge": 0.21, "Ba": 0.02}, "threshold_shift_V": -1.1, "largest_force_left_eV_per_angstrom": 0.059, "dopants": {"Ba": {"effective_coordination_number": 3.82, "oxygen_bond_angstrom": 2.584, "share_of_its_oxygens_on_Si": 0.33, "share_of_its_oxygens_on_Hf": 0.44}, "Ge": {"effective_coordination_number": 3.93, "oxygen_bond_angstrom": 1.763, "share_of_its_oxygens_on_Si": 0.18, "share_of_its_oxygens_on_Hf": 0.68}}, "Si_O_Si_bridges": 45, "oxygens_on_one_Si": 6, "O_O_bonds": 0}, "structure_from_the_learned_potentials": {"cell_angstrom": [10.5, 10.5, 29.0], "elements": "O O O O O O Si Si Si O O O Si O Si Si Si Si O O O O O Si O O O Si O O Si O O O Si O O O Si O O Si O O O O O Si Si O Si O O O O O Si O O Si O Si O Si Si Si O O Si O O O O Hf Hf O Hf Hf O O Hf O O O Hf O O O O O O O Hf O Hf O O O O O Hf Hf O O O Hf Hf Hf O Hf O Hf O O O Hf O Hf O O O O O Hf O O O O O Hf O O Hf O Hf O O O Hf O O Hf Hf O O O Ge Ge Ge O Ba Ge O O O O Ge O Ba O O O O O Ge O", "tags": "1100110000001101000110000111010110110110110000010000101110000101010101111222211212222121212221212122212221121111211212122121111222121111111122121111111111111111111111", "positions_angstrom": [[7.122, 9.724, 14.0], [3.458, 5.539, 10.644], [2.245, 6.961, 5.832], [9.739, 0.756, 5.046], [10.064, 1.034, 9.63], [7.74, 10.14, 9.279], [4.377, 3.445, 6.614], [8.325, 4.834, 6.394], [2.793, 5.748, 6.761], [3.972, 4.904, 5.981], [1.731, 2.239, 8.684], [9.006, 8.667, 5.373], [7.669, 2.473, 12.322], [3.636, 8.976, 12.457], [6.05, 4.673, 8.622], [8.769, 0.349, 10.308], [5.438, 9.182, 6.45], [8.047, 7.608, 6.17], [8.058, 1.578, 6.816], [0.811, 8.008, 12.087], [3.829, 8.075, 10.025], [2.16, 9.079, 7.583], [0.265, 2.458, 6.622], [9.608, 6.411, 8.405], [4.755, 3.789, 8.174], [7.501, 4.076, 15.393], [5.313, 6.47, 12.327], [0.438, 9.395, 11.353], [3.973, 8.956, 5.775], [2.765, 6.285, 13.079], [6.451, 1.424, 6.694], [7.222, 4.047, 9.602], [1.457, 2.308, 11.16], [10.213, 9.863, 7.253], [8.68, 4.328, 10.288], [10.024, 3.554, 9.786], [1.187, 9.284, 5.175], [5.594, 6.094, 9.251], [2.371, 1.077, 11.689], [9.506, 5.06, 7.507], [9.131, 5.916, 9.935], [3.993, 5.613, 12.224], [5.422, 9.258, 8.093], [1.712, 4.614, 7.232], [3.032, 2.526, 6.5], [6.487, 8.022, 6.044], [5.645, 2.652, 5.982], [4.037, 6.552, 9.524], [9.346, 2.083, 5.956], [3.34, 6.514, 8.073], [2.411, 8.58, 6.047], [6.914, 4.845, 7.241], [3.279, 4.048, 18.369], [8.411, 7.38, 7.779], [0.762, 9.286, 9.77], [9.323, 9.7, 11.359], [0.556, 2.311, 9.818], [0.404, 7.352, 8.176], [8.251, 6.157, 5.457], [1.647, 2.975, 7.255], [6.047, 0.08, 5.89], [4.018, 9.401, 10.904], [5.942, 1.275, 8.227], [4.704, 2.675, 13.082], [10.173, 9.781, 5.632], [6.128, 10.351, 9.066], [8.738, 3.546, 5.472], [5.52, 10.002, 10.557], [0.667, 8.96, 8.197], [5.221, 2.352, 14.553], [3.087, 0.181, 10.521], [3.53, 1.581, 12.685], [8.186, 0.994, 16.206], [1.964, 4.487, 22.422], [8.961, 4.481, 22.428], [0.212, 0.346, 22.13], [0.217, 7.071, 23.523], [5.382, 0.202, 18.602], [1.693, 1.81, 19.836], [7.215, 5.596, 22.143], [0.305, 8.588, 19.582], [7.215, 0.347, 22.137], [5.466, 5.927, 23.954], [0.196, 3.067, 21.939], [3.713, 1.818, 23.523], [8.851, 4.114, 20.316], [1.962, 0.678, 23.94], [5.458, 4.18, 20.157], [5.461, 3.115, 23.908], [1.99, 9.576, 20.256], [1.972, 8.371, 23.886], [3.731, 8.32, 21.935], [0.208, 1.819, 23.522], [1.993, 8.335, 14.733], [3.722, 7.073, 23.523], [2.062, 10.46, 16.414], [8.968, 8.368, 23.9], [6.002, 6.312, 16.606], [1.968, 5.931, 23.946], [1.956, 3.117, 23.889], [5.467, 9.732, 22.419], [1.936, 5.757, 18.526], [8.964, 0.673, 23.948], [3.716, 0.347, 22.128], [5.472, 8.369, 23.898], [3.535, 8.29, 19.805], [6.52, 2.524, 16.033], [5.467, 4.482, 22.431], [0.982, 7.698, 17.7], [5.481, 5.362, 18.327], [4.097, 9.201, 18.157], [0.759, 9.077, 16.174], [5.458, 0.672, 23.946], [9.052, 9.584, 20.343], [1.917, 4.317, 20.336], [7.211, 1.819, 23.53], [3.72, 1.427, 18.269], [8.963, 9.732, 22.421], [7.315, 9.762, 18.303], [8.97, 5.925, 23.952], [3.721, 3.068, 21.942], [5.367, 1.575, 20.156], [3.719, 5.595, 22.138], [7.051, 2.854, 19.76], [5.105, 3.849, 16.75], [3.932, 6.516, 18.893], [5.036, 0.475, 16.343], [8.954, 3.116, 23.906], [7.209, 3.066, 21.945], [1.965, 9.736, 22.415], [6.865, 6.602, 19.184], [0.213, 5.593, 22.137], [3.473, 2.683, 19.884], [9.057, 1.782, 19.061], [0.218, 3.059, 19.848], [1.214, 0.037, 12.216], [7.474, 6.884, 14.382], [0.181, 4.609, 18.452], [7.475, 8.371, 19.865], [2.55, 5.5, 16.47], [0.211, 8.318, 21.937], [7.219, 7.072, 23.53], [8.801, 5.528, 18.641], [7.221, 8.317, 21.94], [8.23, 1.812, 13.709], [9.908, 9.838, 14.868], [7.481, 5.816, 15.697], [3.375, 1.031, 16.586], [8.639, 0.458, 17.925], [9.274, 7.195, 19.636], [7.499, 7.577, 12.119], [2.271, 7.929, 13.096], [4.027, 4.112, 12.85], [5.532, 9.256, 20.259], [6.066, 2.629, 12.192], [8.814, 6.145, 16.793], [8.409, 0.177, 14.565], [6.683, 1.758, 18.014], [5.22, 8.414, 15.233], [7.273, 4.21, 18.252], [8.419, 3.9, 11.857], [2.72, 2.521, 15.859], [1.746, 7.107, 19.993], [10.056, 9.873, 17.829], [3.348, 3.983, 16.553], [7.987, 1.464, 11.104]]}, "structure_after_r2SCAN": {"cell_angstrom": [10.5, 10.5, 29.0], "elements": "O O O O O O Si Si Si O O O Si O Si Si Si Si O O O O O Si O O O Si O O Si O O O Si O O O Si O O Si O O O O O Si Si O Si O O O O O Si O O Si O Si O Si Si Si O O Si O O O O Hf Hf O Hf Hf O O Hf O O O Hf O O O O O O O Hf O Hf O O O O O Hf Hf O O O Hf Hf Hf O Hf O Hf O O O Hf O Hf O O O O O Hf O O O O O Hf O O Hf O Hf O O O Hf O O Hf Hf O O O Ge Ge Ge O Ba Ge O O O O Ge O Ba O O O O O Ge O", "tags": "1100110000001101000110000111010110110110110000010000101110000101010101111222211212222121212221212122212221121111211212122121111222121111111122121111111111111111111111", "positions_angstrom": [[6.786, 10.215, 13.906], [3.26, 5.652, 10.636], [2.245, 6.961, 5.832], [9.739, 0.756, 5.046], [10.035, 1.096, 9.624], [7.721, 10.169, 9.306], [4.377, 3.445, 6.614], [8.325, 4.834, 6.394], [2.793, 5.748, 6.761], [3.972, 4.904, 5.981], [1.731, 2.239, 8.684], [9.006, 8.667, 5.373], [7.591, 2.641, 12.248], [3.573, 9.049, 12.443], [6.05, 4.673, 8.622], [8.733, 0.44, 10.317], [5.438, 9.182, 6.45], [8.047, 7.608, 6.17], [8.058, 1.578, 6.816], [0.759, 8.067, 12.071], [3.812, 8.132, 9.988], [2.16, 9.079, 7.583], [0.265, 2.458, 6.622], [9.608, 6.411, 8.405], [4.755, 3.789, 8.174], [7.143, 4.615, 15.294], [5.244, 6.487, 12.111], [0.399, 9.459, 11.342], [3.973, 8.956, 5.775], [2.771, 6.445, 13.17], [6.451, 1.424, 6.694], [7.244, 4.054, 9.56], [1.442, 2.366, 11.156], [10.213, 9.863, 7.253], [8.683, 4.395, 10.261], [10.03, 3.612, 9.777], [1.187, 9.284, 5.175], [5.543, 6.066, 9.274], [2.362, 1.138, 11.676], [9.506, 5.06, 7.507], [9.126, 5.97, 9.923], [3.877, 5.714, 12.188], [5.422, 9.258, 8.093], [1.712, 4.614, 7.232], [3.032, 2.526, 6.5], [6.487, 8.022, 6.044], [5.645, 2.652, 5.982], [3.998, 6.584, 9.542], [9.346, 2.083, 5.956], [3.34, 6.514, 8.073], [2.411, 8.58, 6.047], [6.914, 4.845, 7.241], [2.842, 4.556, 18.24], [8.411, 7.38, 7.779], [0.729, 9.326, 9.76], [9.296, 9.799, 11.366], [0.546, 2.358, 9.815], [0.404, 7.352, 8.176], [8.251, 6.157, 5.457], [1.647, 2.975, 7.255], [6.047, 0.08, 5.89], [3.968, 9.448, 10.888], [5.942, 1.275, 8.227], [4.642, 2.819, 13.018], [10.173, 9.781, 5.632], [6.111, 10.359, 9.072], [8.738, 3.546, 5.472], [5.488, 10.025, 10.558], [0.667, 8.96, 8.197], [5.187, 2.628, 14.494], [3.068, 0.246, 10.494], [3.526, 1.642, 12.669], [7.826, 1.453, 16.175], [1.464, 5.014, 22.319], [8.461, 5.008, 22.325], [-0.288, 0.873, 22.028], [-0.282, 7.598, 23.42], [4.91, 0.705, 18.541], [1.211, 2.328, 19.743], [6.715, 6.123, 22.04], [-0.179, 9.068, 19.508], [6.715, 0.874, 22.034], [4.967, 6.454, 23.852], [-0.303, 3.594, 21.836], [3.214, 2.345, 23.42], [8.337, 4.615, 20.206], [1.462, 1.205, 23.837], [4.984, 4.702, 20.034], [4.961, 3.642, 23.805], [1.49, 10.076, 20.155], [1.472, 8.898, 23.784], [3.231, 8.847, 21.832], [-0.291, 2.346, 23.419], [1.764, 8.65, 14.695], [3.222, 7.6, 23.42], [1.631, 10.933, 16.249], [8.468, 8.895, 23.797], [5.565, 6.817, 16.514], [1.468, 6.458, 23.843], [1.456, 3.644, 23.786], [4.968, 10.259, 22.316], [1.454, 6.251, 18.428], [8.464, 1.2, 23.845], [3.217, 0.874, 22.026], [4.972, 8.896, 23.795], [3.035, 8.792, 19.708], [6.193, 3.116, 16.098], [4.967, 5.009, 22.328], [0.566, 8.129, 17.618], [4.978, 5.869, 18.206], [3.585, 9.731, 18.082], [0.433, 9.451, 16.072], [4.959, 1.199, 23.843], [8.552, 10.091, 20.23], [1.447, 4.825, 20.22], [6.712, 2.346, 23.427], [3.238, 1.94, 18.186], [8.463, 10.259, 22.318], [6.86, 10.234, 18.201], [8.47, 6.452, 23.849], [3.222, 3.595, 21.839], [4.874, 2.092, 20.086], [3.219, 6.122, 22.035], [6.555, 3.374, 19.682], [4.637, 4.371, 16.573], [3.444, 7.035, 18.759], [4.6, 0.951, 16.331], [8.455, 3.643, 23.803], [6.71, 3.592, 21.842], [1.466, 10.263, 22.312], [6.379, 7.069, 19.09], [-0.286, 6.12, 22.034], [2.984, 3.202, 19.785], [8.639, 2.256, 18.961], [-0.275, 3.557, 19.749], [1.207, 0.09, 12.192], [7.059, 7.444, 14.342], [-0.316, 5.112, 18.368], [6.986, 8.847, 19.774], [2.001, 5.938, 16.343], [-0.288, 8.845, 21.834], [6.72, 7.599, 23.427], [8.31, 6.025, 18.549], [6.721, 8.844, 21.837], [8.223, 2.116, 13.634], [9.533, 10.146, 14.84], [7.055, 6.34, 15.625], [2.939, 1.497, 16.508], [8.253, 0.88, 17.876], [8.776, 7.69, 19.547], [7.282, 7.835, 12.048], [2.174, 8.057, 13.14], [3.872, 4.202, 12.765], [5.048, 9.761, 20.157], [5.986, 2.783, 12.094], [8.375, 6.692, 16.725], [8.087, 0.582, 14.563], [6.244, 2.23, 17.994], [4.922, 9.031, 15.208], [6.787, 4.671, 18.084], [8.377, 4.038, 11.816], [2.36, 2.971, 15.698], [1.264, 7.591, 19.916], [9.661, 10.292, 17.758], [2.871, 4.464, 16.421], [7.926, 1.57, 11.071]]}, "run_times": ["melt and quench of 2 cells with the learned potential PET-MAD, 64 runs (166 atoms): 2,185 to 6,612 s each on 4 vCPUs (AMD EPYC, Intel Xeon).", "r²SCAN relaxation, 128 runs (166 atoms): 106 to 1,053 s each on 16 vCPUs (AMD EPYC, Intel Xeon).", "HSE06 single point, 4 runs (166 atoms): 388 to 528 s each on 16 vCPUs (AMD EPYC)."]}